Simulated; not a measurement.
{"formula": "MgCr3(SO4)6", "space_group": "P1", "property": "refractive index and optical absorption", "method": {"name": "r²SCAN+U by independent particles, moved to HSE06's gap, without excitons, local fields, phonons or spin–orbit coupling", "program": "dft", "known_error": "We have no test on magnets, and in our tests on 54 other crystals with direct gaps over 1.2 eV, it missed the refractive index measured below the gap by 3% on average."}, "notes": ["HSE06 can hold up moments and open a false gap in a compound that is really a metal, as many with one d electron or a mixed valence are.", "The onsets share the error of HSE06's gap. In our tests on 44 magnetic insulators of 3d metals, HSE06 missed the measured gap, mostly an edge of absorption, by 0.7 eV on average, and was usually too wide.", "Coordinates of k are in the reciprocal axes of the conventional cell.", "The remaining notes are on the crystal's structure and ground state.", "In our tests on oxides, the gap in r²SCAN with a U missed measured ones by 0.5 eV on average, and was about as often too wide as too narrow.", "r²SCAN+U can choose the wrong magnetic order, or give one to a crystal that really has none."], "caution": "Some of these results are doubtful; see the notes after them.", "values": {"refractive_index_at_long_wavelengths": 2.04, "electronic_permittivity": 4.17, "refractive_index_at_589_nm": 1.55, "refractive_index_at_589_nm_by_polarisation": {"at 29° from c": 1.42, "at 44° from b": 1.55, "at 52° from a": 1.68}, "birefringence_at_long_wavelengths": 0.354, "birefringence_at_589_nm": 0.264, "abbe_number": null, "onset_of_direct_absorption_at_1_per_μm_eV": 1.09, "onset_above_band_gap_eV": 0.02, "onset_of_direct_absorption_at_10_per_μm_eV": 1.14, "direct_absorption_at_589_nm_per_μm": 6.6, "efficiency_of_an_ideal_solar_cell_0.5_μm_thick_by_direct_absorption_percent": 30.7}, "structure": {"cell": {"a": 8.202, "b": 8.115, "c": 8.774, "alpha": 62.92, "beta": 63.82, "gamma": 60.91}, "sites": [["Mg", "1a", -0.0065, 0.0139, 0.0083], ["Cr", "1a", 0.1741, 0.5161, 0.2997], ["Cr", "1a", 0.4709, 0.7994, 0.4243], ["Cr", "1a", 0.6811, 0.0129, 0.8088], ["S", "1a", 0.0762, 0.111, 0.6021], ["S", "1a", 0.3019, 0.8934, 0.1155], ["S", "1a", 0.3674, 0.409, 0.6139], ["S", "1a", 0.5474, 0.1992, 0.1173], ["S", "1a", 0.7847, 0.7023, 0.5996], ["S", "1a", 0.861, 0.6444, 0.1051], ["O", "1a", 0.0559, 0.5446, 0.1347], ["O", "1a", 0.116, 0.2732, 0.4422], ["O", "1a", 0.0998, 0.1172, 0.755], ["O", "1a", 0.1555, 0.0911, 0.0814], ["O", "1a", 0.1931, 0.462, 0.7506], ["O", "1a", 0.2109, 0.9171, 0.5709], ["O", "1a", 0.2162, 0.7675, 0.1082], ["O", "1a", 0.3257, 0.8026, 0.2957], ["O", "1a", 0.3383, 0.4363, 0.4476], ["O", "1a", 0.4225, 0.396, 0.1363], ["O", "1a", 0.486, 0.5361, 0.5586], ["O", "1a", 0.4478, 0.059, 0.2552], ["O", "1a", 0.4909, 0.8776, 0.9802], ["O", "1a", 0.5008, 0.2004, 0.6633], ["O", "1a", 0.5677, 0.2065, 0.9383], ["O", "1a", 0.5918, 0.8206, 0.5518], ["O", "1a", 0.7224, 0.6904, 0.273], ["O", "1a", 0.7356, 0.14, 0.1413], ["O", "1a", 0.8001, 0.826, 0.6705], ["O", "1a", 0.7861, 0.5102, 0.7194], ["O", "1a", 0.8175, 0.5364, 0.0485], ["O", "1a", 0.8645, 0.8474, 0.9647], ["O", "1a", 0.8755, 0.1328, 0.6337], ["O", "1a", 0.945, 0.6967, 0.4282]], "relaxed_in": "r²SCAN+U (U = 1 eV on Cr)", "starting_structure": "a calculated one from the Materials Project"}, "ground_state": {"method": "r²SCAN+U", "program": "dft", "energy_above_hull_meV_per_atom": 75, "magnetic_order": "ferromagnetic"}, "notes_on_the_results": {"notes": ["Every transition is moved up by 0.88 eV, which makes the least direct gap 1.09 eV, as in HSE06. That is also its band gap, to within 0.02 eV.", "The transition across r²SCAN+U's least direct gap, at the zone-boundary point k = (0, 0.5, 0), is weak: its Kane energy 2|p|²/m is 0.02 eV, as a mean over polarisations. No transition at that point up to 3.0 eV higher has a mean Kane energy of 1 eV. But absorption is strong just above that gap, so the transition across the least direct gap doesn't describe the edge.", "The polarisations' onsets lie close together: their spread, from where one reaches 1 per μm to where all do, is 0.04 eV.", "Up to 8 eV, the mean ε₂, smoothed by 0.1 eV, has peaks of 4.0 at 1.2 eV and 2.1 at 6.4 eV.", "Light of 589 nm lies above the direct gap, so the index there is the real part of a complex one, which we haven't tested and which can change fast with the wavelength. The mean index rises by 0.1907 from 656 to 486 nm, for an Abbe number of 2.8, which doesn't count, since the crystal absorbs at or near those wavelengths.", "Sunlight (AM1.5G) offers 44.8 mA/cm² above the band gap of 1.07 eV, of which a film 500 nm thick on a mirror, with no reflection at its front, absorbs 42.9. With only the radiative loss of a perfect absorber with that gap, a film's efficiency would be 30.7%. That is as uncertain as the absorption near the edge.", "The shift exceeds the gap that it corrects, so the strength of the absorption near the edge is uncertain. Where that absorption is strong, the index is uncertain too, even at long wavelengths. In a magnet one shift for all transitions is crude, and those within an ion's own shell, which colour many such crystals, are missing.", "The remaining notes are on the crystal's structure and ground state.", "Another structure of this formula, one from the Materials Project in space group R3, lies 62 meV per atom below the crystal."]}, "run_times": {"this_property": ["HSE06 single point with band energies (34 atoms, 3×3×3 k-mesh, bands at 7 k-points, spin-polarised): 3.2 min on 32 vCPUs (Intel Xeon).", "r²SCAN+U single point with independent-particle optics (34 atoms, 144 k-points, 72-point k-mesh for the optics, 231 bands, k·p interpolation between the k-points, spin-polarised): 6.5 min on 16 vCPUs (Intel Xeon).", "r²SCAN+U single point with independent-particle optics (34 atoms, 144 k-points, 1 k-point for the optics, 54 empty bands, spin-polarised): 6.6 min on 16 vCPUs (Intel Xeon).", "Together these used 5.2 vCPU-hours."]}}